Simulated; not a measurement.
{"formula": "Sc4Rh2Pd3", "space_group": "P-3m1", "property": "optical response and colour of a metal", "method": {"name": "r²SCAN", "program": "dft", "known_error": "In our tests on 21 metals, its reflectance near 633 nm missed the measured one by 4 percentage points in the median, but by 19 to 28 in copper, TiN and AuAl₂, and in an earlier test by 38 in VN."}, "notes": ["The spectrum is that of independent particles, without local fields or spin–orbit coupling. The free electrons' damping isn't calculated, but taken as 0.1 eV. The transitions between bands are smeared by 0.1 eV, and their lifetimes, which would smooth peaks and dips, are left out.", "A reflectance is a flat surface's at normal incidence, and the colour is that of its mirror reflection in daylight. They and ε are means over polarisations. The film is free-standing and has that mean ε, and the sunlight is AM1.5G. The sphere is far smaller than the wavelength, and a value for a range is a mean over photon energy. The dip is the lowest clear local minimum from 390 to 750 nm, and its place is only rough.", "The lowest plasmon is taken as the first energy at which ε₁ rises through zero with an ε₂ under 2, or under 5 if that zero is sharp. The strongest peak of energy loss can lie far higher. Over 8 eV ε₁ often grazes zero, so the plasmon can be many eV wide, and another zero could have counted. Its energy hasn't been tested against measurement."], "structure": {"cell": {"a": 4.486, "c": 8.712}, "sites": [["Sc", "2c", 0, 0, 0.3298], ["Sc", "2d", "1/3", "2/3", 0.1123], ["Rh", "2d", "1/3", "2/3", 0.7848], ["Pd", "1a", 0, 0, 0], ["Pd", "2d", "1/3", "2/3", 0.4344]], "relaxed_in": "r²SCAN", "starting_structure": "a calculated one from the Alexandria database"}, "values": {"unscreened_plasma_energy_of_free_electrons_eV": 4.03, "least_unscreened_plasma_energy_over_polarisations_eV": 3.71, "polarisation_of_plasmon_and_onset": "along c", "lowest_plasmon_eV": 10.37, "interband_onset_eV": null, "reflectance_percent": {"450 nm": 37, "550 nm": 47, "633 nm": 52, "650 nm": 54}, "permittivity_at_633_nm": {"ε1": -2.3, "ε2": 13}, "dip_in_reflectance": {"wavelength_nm": 390, "reflectance_percent": 36}, "interband_ε2": {"0.5 eV": 67, "0.75 eV": 52, "1 eV": 40, "1.25 eV": 27, "1.5 eV": 19, "2 eV": 13, "3 eV": 10, "5 eV": 12}, "plasmonic_quality_−ε1/ε2_at_633_nm": 0.17, "colour_CIELAB": {"L*": 74, "a*": 2, "b*": 11, "C*": 11}, "sunlight_absorbed_by_an_opaque_piece_percent": 42, "daylight_through_a_10_nm_film_percent": 36, "width_of_hyperbolic_range_eV": 0.0, "absorption_of_a_small_sphere_in_water_um2_per_um3": {"400 to 700 nm": 20, "700 to 1350 nm": 5.8}, "mean_interband_ε2_from_800_to_2500_nm": 40}, "ground_state": {"method": "r²SCAN", "program": "dft", "energy_above_hull_meV_per_atom": 104, "magnetic_order": "none"}, "notes_on_the_results": {"notes": ["The free electrons' plasma energy is 4.03 eV (3.7 across c and 4.6 along c). The plasmon is given for light polarised along c, where the crystal conducts best. That polarisation's ε₁ first rises through zero at 2.64 eV, but with an ε₂ of 7.2 that is too damped to count as a plasmon. The lowest zero that is sharp, or has little loss, is the plasmon at 10.37 eV.", "Up to 8 eV, the mean ε₂ of the transitions between bands has a local peak of 15 at 4.2 eV. For light polarised along c, the ε₂ of the transitions between bands is already over 1 at 0.3 eV, the lowest energy that is looked at, so no onset is given. A clear window, in which it stays under 1 just above the plasmon, is looked for only where the plasmon lies under 5 eV.", "At 633 nm, depending on the polarisation, it reflects 50% across c and 57% along c, a contrast of 7 points.", "Between 0.5 and 5 eV, a small sphere of it in water absorbs with its most prominent peak at 2.56 eV, where its cross-section for each volume is 24 μm² per μm³ and ε is −0.72 + 7.9i for the polarisation that absorbs most. By 5 eV that cross-section has risen further, to 45. The sphere's plasmon needs ε₁ near −3.5 and a small ε₂.", "From 2.33 eV to 2.64 eV, ε₁ is negative for one polarisation and positive for another. But to count as hyperbolic it has to be larger in size than ε₂ in both, and no such range is 0.05 eV wide. Within that stretch it comes nearest at 2.47 eV, where ε is 1.4 + 11i across c and −1.1 + 8.5i along c."]}, "run_times": {"this_property": ["r²SCAN single point with independent-particle optics (9 atoms, 450 k-points, 158 bands, k·p interpolation between the k-points): 2.9 min on 4 vCPUs (Intel Xeon)."]}}